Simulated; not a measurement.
{"title": "Electromigration: the electrons' wind on dissolved Mn as it jumps into a vacancy of Ta", "method": "Plane-wave PAW DFT, at 570 eV with a Fermi–Dirac smearing of 0.1 eV and no spin–orbit coupling, in a cell of 64 sites at the cold lattice. r²SCAN relaxed this named jump's ends, from shaken starts, and its path, by a nudged elastic band of five images, and searched its start and top for lower electronic states. Other routes through the crystal weren't searched here. On a spline through that band, and with no further relaxation, 19 images (half of them by symmetry) gave self-consistent Hamiltonians on 5×5×5 k-points, which the program projected on s, p and d orbitals on 2×2×2. The highest energy is that of a parabola through the top three. The wind is from our own script, and not from that program. It sets each Hamiltonian into the infinite crystal, solves for the scattered waves at the Fermi level (broadened by 0.06 eV) to all orders, fills them as a current would with one relaxation time for all, in both spins, and sums their work on the atom and its yielding neighbours. Between images it interpolates the Hamiltonians by a cubic, and takes more points of that wherever the force peaks. PBEsol and RPBE take the same path, scaled to each one's own volume of the crystal, and start from the same spin state. This is a jump in the bulk, whereas atoms in a thin line mostly move along its boundaries and faces.", "our tests": "From cells of 64 sites to ones of 108 or 125, r²SCAN's K changed by 1 to 11% for the own atoms of Al, Cu and Mo, by 9 µΩ·cm (over half of a value near zero) for Rh's, and by 40% for Ni in NiAl. From about 100 sites to twice as many, it changed by 7% for that jump and by 4% for one of Al in CuAl2. Twice as many images changed it by 2% or less for Mn in Cu and Nb in Al3Nb, by 3 and 12 µΩ·cm (17% and nearly all, of values near zero) for Ir in IrAl and Rh in RhSi, and by 6 to 48% for Co in Cu, Rh, Ir, W and Co2Si, whose electronic state seems to switch on the way. A band of 11 images changed it by at most 5% in five crooked jumps, and twice the broadening raised Mo's by 11%. On unrelaxed jumps in PBEsol, a rough second route through the program's own linear response gave the force at the top within about 15% in Cu and Al and 35% in Mo. The single relaxation time is untested, and matters most where electrons and holes nearly cancel.", "lab check": "This method missed its lab check. Against 14 firmly measured effective charges times resistivities, nearly all in noble or simple metals, the main method had the wrong sign in 1 (sodium, whose cold cell distorted), and erred by a factor of 1.7 on average, with a wrong sign counted as tenfold. Against 14 less certain ones it had the wrong sign in 4, and the factor was 3.3. In transition metals its sign was wrong in 3 of 4. Most measurements include the direct force, and laboratories differ severalfold. We found none for Ru, Mo, Rh, Ir, W or a compound.", "host": {"formula": "Ta", "structure": "bcc", "space group": "Im-3m (229)", "a, b and c in r²SCAN, Å": [3.305, 3.305, 3.305]}, "jump": {"sites": "from the Ta site to another", "length, Å": 2.86, "in units of a, b and c": [0.5, 0.5, 0.5]}, "result": {"about": "K is the current's work over the whole jump, divided by the jump's length, the charge e and the current density. It's negative where the atom is pushed along the electrons' flow, towards the anode, and K over the metal's resistivity is the wind's part of this jump's effective charge Z*. The field's direct force isn't in it. An element's measured Z* combines all the jumps that carry it through the crystal, and a solute's also has the flow of vacancies around it.", "the wind's coefficient K, in µΩ·cm, for a current along the jump": {"r²SCAN": 58, "PBEsol": 59, "RPBE": 58}, "K with the Fermi level 0.05 eV lower and higher, in r²SCAN": [56, 60], "direction": "As calculated, with the current along the jump, the wind pushes it against the electrons' flow in each method, and their range is 2% of their mean. K's real sign may be the opposite, since this method often had the wrong sign against the few, uncertain measurements in transition metals.", "the size of its mean force at 10 MA/cm², in r²SCAN, eV/µm": 0.058, "the highest energy over the start, with no current, eV": {"r²SCAN": 0.83, "PBEsol": 0.83, "RPBE": 0.71}, "rates": {"about": "The common logarithm of (kT/h) exp(−E/kT), per second, for this jump once the vacancy is there, with the highest energy as E. The prefactor is assumed, so it may be a power of ten or two off. In our tests, larger cells changed such barriers by up to 7%, or by up to about 2.5 powers of ten at 105 °C.", "105 °C": {"r²SCAN": 1.8, "PBEsol": 1.8, "RPBE": 3.4}, "400 °C": {"r²SCAN": 6.9, "PBEsol": 6.9, "RPBE": 7.8}}}, "along the path, in r²SCAN": {"the atom's progress along the jump at each image, Å": [0.0, 0.15, 0.31, 0.47, 0.62, 0.78, 0.94, 1.1, 1.27, 1.43, 1.6, 1.77, 1.93, 2.09, 2.24, 2.4, 2.56, 2.71, 2.87], "energy at each image, eV": [0.0, 0.03, 0.11, 0.22, 0.35, 0.5, 0.63, 0.74, 0.81, 0.83, 0.81, 0.74, 0.63, 0.5, 0.35, 0.22, 0.11, 0.03, 0.0], "K in each stretch between images, µΩ·cm": [107, 89, 65, 52, 50, 51, 49, 37, 21, 21, 37, 49, 52, 50, 52, 65, 88, 107], "its nearest atoms in r²SCAN, Å": {"at the start": ["3 Ta at 2.84", "3 Ta at 2.88", "1 Ta at 2.90", "2 Ta at 3.20", "1 Ta at 3.21", "1 Ta at 3.30", "2 Ta at 3.31"], "at the top": ["4 Ta at 2.77", "2 Ta at 2.78"]}, "its moment at each image, μB": [3.5, 3.5, 3.5, 3.6, 3.6, 3.6, 3.6, 3.6, 3.6, 3.5, 3.6, 3.6, 3.6, 3.6, 3.6, 3.6, 3.5, 3.5, 3.5], "the whole defect's resistivity, µΩ·cm per at.%": {"by our script, with Ziman's formula, along the jump": {"at the start": 8.83, "at the middle image": 10.9}, "at the start, as a mean over directions": {"by that formula": 8.87, "by the program's own solver, in r²SCAN": 8.57}}}, "series": ["The electrons' wind on dissolved Mn in conductors for wiring", "The electrons' wind on atoms that jump 2.86 Å into a vacancy of Ta"], "structures, in r²SCAN": {"crystal": {"primitive vectors, Å": [[-1.6527, 1.6527, 1.6527], [1.6527, -1.6527, 1.6527], [1.6527, 1.6527, -1.6527]], "atoms, Å": ["Ta 0 0 0"], "supercell, in primitive vectors": [[4, 0, 0], [0, 4, 0], [0, 0, 4]]}, "the jump's two sites, Å": [[0.0, 0.0, 0.0], [1.6527, 1.6527, 1.6527]], "the atom and its nearest at the start, from its first site": ["Mn 0 -0.001 0", "Ta 1.651 -1.635 -1.635", "Ta -1.636 -1.636 1.65", "Ta -1.636 1.65 -1.636", "Ta 1.633 1.63 -1.724", "Ta 1.633 -1.723 1.632", "Ta -1.726 1.63 1.63", "Ta -1.677 -1.678 -1.677", "Ta 0.104 3.198 0.103", "Ta 0.102 0.105 3.201", "Ta 3.203 0.104 0.102", "Ta -0.018 -3.306 -0.018", "Ta -0.018 -0.019 -3.306", "Ta -3.306 -0.02 -0.02", "Ta 0.07 3.225 3.225", "Ta 3.225 0.072 3.226", "Ta 3.229 3.227 0.068"], "the atom and its nearest at the top, from its first site": ["Mn 0.826 0.826 0.827", "Ta 0.039 0.042 3.368", "Ta 1.614 1.611 -1.715", "Ta 1.613 -1.715 1.612", "Ta 0.04 3.368 0.04", "Ta 3.37 0.04 0.04", "Ta -1.717 1.613 1.613", "Ta -1.534 1.566 -1.534", "Ta 3.186 0.087 3.187", "Ta 0.085 3.187 3.188", "Ta 1.568 -1.534 -1.535", "Ta -1.538 -1.538 1.571", "Ta 3.191 3.191 0.082", "Ta 3.259 3.258 3.256", "Ta -1.606 -1.605 -1.603", "Ta 1.654 5.032 1.654", "Ta -0.002 -3.38 -0.001", "Ta 5.034 1.655 1.654", "Ta -3.381 -0.003 -0.002", "Ta 1.653 1.654 5.035", "Ta 0 -0.001 -3.382"]}, "run_times": ["r²SCAN relaxation of the perfect crystal (1 atoms): 8 s on 8 vCPUs (AMD EPYC).", "r²SCAN relaxations and nudged elastic band in the DFT code (63 atoms): 8,196 s on 16 vCPUs (AMD EPYC).", "r²SCAN single points along a jump, with their models in local orbitals, in the DFT code (63 atoms): 8,714 s on 16 vCPUs (Intel Xeon).", "PBEsol stresses of the perfect crystal, for its volume, in the DFT code (1 atoms): 8 s on 8 vCPUs (AMD EPYC).", "PBEsol single points along a jump, with their models in local orbitals, in the DFT code (63 atoms): 8,299 s on 16 vCPUs (Intel Xeon).", "RPBE stresses of the perfect crystal, for its volume, in the DFT code (1 atoms): 8 s on 8 vCPUs (AMD EPYC).", "RPBE single points along a jump, with their models in local orbitals, in the DFT code (63 atoms): 7,995 s on 16 vCPUs (Intel Xeon Platinum 8488C).", "r²SCAN residual resistivity in the DFT code (63 atoms): 869 s on 16 vCPUs (Intel Xeon 6975P-C)."]}